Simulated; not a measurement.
{"formula": "Hf2ON2", "space_group": "P1", "property": "band gap", "method": {"name": "HSE06, without phonons or spin–orbit coupling, but for the values that name the coupling", "program": "dft", "known_error": "In our tests on 150 semiconductors to which it gave 1 to 4 eV, HSE06 missed the measured gap by 0.3 eV on average, and was up to about 1 eV too narrow in ionic ones."}, "notes": ["The change that spin–orbit coupling makes to the gap is from HSE06 made self-consistent with it.", "Coordinates of k are in the reciprocal axes of the conventional cell."], "caution": "The crystal's structure or ground state is in some doubt; see the notes after the results.", "values": {"band_gap_eV": 3.16, "gap_type": "indirect", "valence_top_at": "zone-boundary point k = (0.5, −0.5, 0.5)", "conduction_bottom_at": "Γ", "least_direct_gap_eV": 3.19, "least_direct_gap_at": "Γ", "band_gap_with_spin_orbit_eV": 3.14, "least_direct_gap_with_spin_orbit_eV": 3.19}, "structure": {"cell": {"a": 8.693, "b": 8.696, "c": 8.709, "alpha": 109.6, "beta": 109.27, "gamma": 109.42}, "sites": [["Hf", "1a", 0, 0, 0], ["Hf", "1a", 0.0063, 0.507, 0.5005], ["Hf", "1a", 0.0422, 0.7741, 0.3105], ["Hf", "1a", 0.2166, 0.7402, 0.0307], ["Hf", "1a", 0.2457, 0.5287, 0.2712], ["Hf", "1a", 0.2591, 0.0355, 0.7855], ["Hf", "1a", 0.2998, 0.3186, 0.5341], ["Hf", "1a", 0.4644, 0.2854, 0.2512], ["Hf", "1a", 0.4997, 0.5625, 0.058], ["Hf", "1a", 0.5095, 0.061, 0.5612], ["Hf", "1a", 0.5451, 0.7922, 0.8243], ["Hf", "1a", 0.7182, 0.2462, 0.0296], ["Hf", "1a", 0.7448, 0.0226, 0.2746], ["Hf", "1a", 0.7569, 0.5432, 0.782], ["Hf", "1a", 0.803, 0.8299, 0.5496], ["Hf", "1a", 0.9723, 0.2832, 0.746], ["O", "1a", 0.0313, 0.2581, 0.5185], ["O", "1a", 0.2389, 0.0724, 0.5471], ["O", "1a", 0.2709, 0.9996, 0.0224], ["O", "1a", 0.2834, 0.5749, 0.5563], ["O", "1a", 0.5324, 0.5703, 0.3312], ["O", "1a", 0.7261, 0.2728, 0.3005], ["O", "1a", 0.7728, 0.3066, 0.8329], ["O", "1a", 0.787, 0.7941, 0.2708], ["N", "1a", 0.0195, 0.7623, 0.554], ["N", "1a", 0.0344, 0.0818, 0.7986], ["N", "1a", 0.2169, 0.265, 0.2518], ["N", "1a", 0.2237, 0.4866, 0.0122], ["N", "1a", 0.2989, 0.8057, 0.3202], ["N", "1a", 0.4806, 0.9857, 0.7644], ["N", "1a", 0.4842, 0.813, 0.0503], ["N", "1a", 0.4979, 0.3056, 0.0179], ["N", "1a", 0.5123, 0.5193, 0.8142], ["N", "1a", 0.5303, 0.29, 0.5092], ["N", "1a", 0.7164, 0.0261, 0.5121], ["N", "1a", 0.7397, 0.758, 0.7324], ["N", "1a", 0.8013, 0.0466, 0.0601], ["N", "1a", 0.9804, 0.7739, 0.0561], ["N", "1a", 0.9816, 0.495, 0.2333], ["N", "1a", 0.9936, 0.5401, 0.7462]], "relaxed_in": "r²SCAN", "starting_structure": "a calculated one from the Materials Project"}, "ground_state": {"method": "r²SCAN", "program": "dft", "energy_above_hull_meV_per_atom": 6, "band_gap_eV": 2.41, "band_gap_with_spin_orbit_eV": 2.4, "magnetic_order": "none"}, "notes_on_the_results": {"notes": ["The remaining notes are on the crystal's structure and ground state.", "The crystal lies 6 meV per atom above another structure of this formula, one from the Materials Project in space group P1 too but with its atoms arranged differently."]}, "run_times": {"this_property": ["HSE06 single point with band energies (40 atoms, 3×3×3 k-mesh, bands at 7 k-points): 2.3 min on 32 vCPUs (Intel Xeon).", "HSE06 single point with band energies (40 atoms, 8 k-points, bands at 1 k-point): 30 s on 16 vCPUs (AMD EPYC).", "HSE06+SOC single point with band energies (40 atoms, 8 k-points, bands at 1 k-point): 15 min on 32 vCPUs (Intel Xeon).", "Together these used 9.2 vCPU-hours."]}}